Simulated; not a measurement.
{"formula": "Cs3PuO4(OH)2·3H2O", "space_group": "C2/c", "property": "infrared spectrum", "method": {"name": "r²SCAN, from the harmonic vibrations at Γ and the Born charges, with those charges from Berry phases, and with the electronic permittivity in HSE06", "program": "dft", "known_error": "In our tests of r²SCAN on 200 measured infrared and Raman lines of 41 crystals, half of the frequencies were within 1.6% and nine in ten within 7%, soft ones worst, but no intensity was compared with a measurement; none of those tests was on a magnet."}, "notes": ["In our tests HSE06's electronic permittivity was 5% below the measured one in MnO, and 7 to 25% below PBEsol+U's in four oxides.", "By symmetry, the optical modes are 29Ag + 31Bg, seen in Raman spectra alone; and 31Au + 32Bu, seen in infrared spectra alone.", "Only a few kinds of bond are examined in naming a mode's motion, so it may also stretch others.", "The lines are at their harmonic, transverse frequencies. Stability away from Γ wasn't calculated. Intensities are areas, averaged over directions and for a mole of the formula as it's written. A relative one has the largest as 100, and is null where symmetry forbids the line. Brackets give the direction of the field that is absorbed. Only the main shares of the kinetic energy are given.", "Harmonic stretches of bonds to H lie several per cent above the real ones.", "The values leave out spin–orbit coupling.", "The remaining notes are on the crystal's structure and ground state.", "A partly filled 5f shell has several states in r²SCAN, and a calculation can end in one that is up to 0.1 eV per atom above the lowest, with another gap and another ranking of the magnetic orders.", "r²SCAN puts the filled 5f levels of plutonium too high and the empty ones too low, so the real gap may be much wider than r²SCAN's, as it was by 1.5 to 2 eV in our tests of three dioxides.", "With spin–orbit coupling a gap in r²SCAN is usually too narrow, so it needn't be nearer the real one than the gap without.", "r²SCAN can choose the wrong magnetic order, or give one to a crystal that really has none."], "caution": "The crystal's structure or ground state is in some doubt; see the notes after the results.", "structure": {"cell": {"a": 12.56, "b": 11.458, "c": 8.013, "beta": 92}, "sites": [["Cs", "4e", 0, 0.0645, 0.25], ["Cs", "8f", 0.1987, 0.4093, 0.4528], ["Pu", "4c", 0.25, 0.25, 0], ["O", "4e", 0, 0.5204, 0.25], ["O", "8f", 0.0714, 0.1832, 0.5829], ["O", "8f", 0.0782, 0.3424, -0.0067], ["O", "8f", 0.1869, 0.1237, 0.8844], ["O", "8f", 0.2223, 0.1805, 0.2032], ["H", "8f", 0.0137, 0.2419, 0.5644], ["H", "8f", 0.0304, 0.4263, 0.8382], ["H", "8f", 0.0594, 0.3843, 0.0929], ["H", "8f", 0.0971, 0.1875, 0.6986]], "relaxed_in": "r²SCAN", "starting_structure": "a measured one from the Crystallography Open Database"}, "values": {"infrared_active_lines": 63, "strongest_line_cm-1": 3105, "its_intensity_km_per_mol": 4606, "total_intensity_km_per_mol": 16729, "highest_polar_longitudinal_frequency_cm-1": 3716, "lines": [{"frequency_cm-1": 40, "symmetry": "Bg", "relative_intensity": null, "raman_active": true, "kinetic_energy": "Cs 88%"}, {"frequency_cm-1": 40, "symmetry": "Au (∥ b)", "relative_intensity": 0, "raman_active": false, "kinetic_energy": "Pu 46%, Cs 37%, O 16%"}, {"frequency_cm-1": 44, "symmetry": "Bu (⊥ b)", "relative_intensity": 0, "raman_active": false, "kinetic_energy": "Cs 84%"}, {"frequency_cm-1": 45, "symmetry": "Bu (⊥ b)", "relative_intensity": 0, "raman_active": false, "kinetic_energy": "Cs 58%, Pu 29%"}, {"frequency_cm-1": 47, "symmetry": "Au (∥ b)", "relative_intensity": 0, "raman_active": false, "kinetic_energy": "Cs 73%, Pu 16%"}, {"frequency_cm-1": 47, "symmetry": "Ag", "relative_intensity": null, "raman_active": true, "kinetic_energy": "Cs 92%"}, {"frequency_cm-1": 48, "symmetry": "Ag", "relative_intensity": null, "raman_active": true, "kinetic_energy": "Cs 87%"}, {"frequency_cm-1": 49, "symmetry": "Bg", "relative_intensity": null, "raman_active": true, "kinetic_energy": "Cs 89%"}, {"frequency_cm-1": 56, "symmetry": "Au (∥ b)", "relative_intensity": 0, "raman_active": false, "kinetic_energy": "Cs 51%, Pu 34%"}, {"frequency_cm-1": 56, "symmetry": "Ag", "relative_intensity": null, "raman_active": true, "kinetic_energy": "Cs 94%"}, {"frequency_cm-1": 56, "symmetry": "Bu (⊥ b)", "relative_intensity": 0, "raman_active": false, "kinetic_energy": "Cs 75%"}, {"frequency_cm-1": 58, "symmetry": "Bg", "relative_intensity": null, "raman_active": true, "kinetic_energy": "Cs 94%"}, {"frequency_cm-1": 64, "symmetry": "Ag", "relative_intensity": null, "raman_active": true, "kinetic_energy": "Cs 66%, O 33%"}, {"frequency_cm-1": 65, "symmetry": "Bg", "relative_intensity": null, "raman_active": true, "kinetic_energy": "Cs 98%"}, {"frequency_cm-1": 66, "symmetry": "Au (∥ b)", "relative_intensity": 0, "raman_active": false, "kinetic_energy": "Cs 71%, Pu 20%"}, {"frequency_cm-1": 67, "symmetry": "Bu (⊥ b)", "relative_intensity": 0, "raman_active": false, "kinetic_energy": "Cs 65%, Pu 22%"}, {"frequency_cm-1": 70, "symmetry": "Bu (⊥ b)", "relative_intensity": 1, "raman_active": false, "kinetic_energy": "Cs 51%, Pu 37%"}, {"frequency_cm-1": 74, "symmetry": "Bg", "relative_intensity": null, "raman_active": true, "kinetic_energy": "Cs 79%, O 20%"}, {"frequency_cm-1": 77, "symmetry": "Au (∥ b)", "relative_intensity": 1, "raman_active": false, "kinetic_energy": "Cs 54%, Pu 35%"}, {"frequency_cm-1": 81, "symmetry": "Bu (⊥ b)", "relative_intensity": 1, "raman_active": false, "kinetic_energy": "Cs 48%, Pu 35%, O 17%"}, {"frequency_cm-1": 81, "symmetry": "Au (∥ b)", "relative_intensity": 0, "raman_active": false, "kinetic_energy": "Cs 49%, Pu 38%"}, {"frequency_cm-1": 86, "symmetry": "Bg", "relative_intensity": null, "raman_active": true, "kinetic_energy": "O 80%, Cs 19%"}, {"frequency_cm-1": 99, "symmetry": "Ag", "relative_intensity": null, "raman_active": true, "kinetic_energy": "O 64%, Cs 34%"}, {"frequency_cm-1": 102, "symmetry": "Bu (⊥ b)", "relative_intensity": 0, "raman_active": false, "kinetic_energy": "O 82%", "motion": "shifts H₂O groups"}, {"frequency_cm-1": 111, "symmetry": "Bg", "relative_intensity": null, "raman_active": true, "kinetic_energy": "O 86%"}, {"frequency_cm-1": 112, "symmetry": "Ag", "relative_intensity": null, "raman_active": true, "kinetic_energy": "O 85%"}, {"frequency_cm-1": 113, "symmetry": "Bg", "relative_intensity": null, "raman_active": true, "kinetic_energy": "O 90%", "motion": "shifts H₂O groups"}, {"frequency_cm-1": 121, "symmetry": "Ag", "relative_intensity": null, "raman_active": true, "kinetic_energy": "O 89%"}, {"frequency_cm-1": 127, "symmetry": "Bg", "relative_intensity": null, "raman_active": true, "kinetic_energy": "O 88%"}, {"frequency_cm-1": 131, "symmetry": "Bu (⊥ b)", "relative_intensity": 0, "raman_active": false, "kinetic_energy": "O 91%", "motion": "shifts H₂O groups"}, {"frequency_cm-1": 133, "symmetry": "Au (∥ b)", "relative_intensity": 2, "raman_active": false, "kinetic_energy": "O 84%", "motion": "shifts H₂O groups"}, {"frequency_cm-1": 141, "symmetry": "Bu (⊥ b)", "relative_intensity": 0, "raman_active": false, "kinetic_energy": "O 88%"}, {"frequency_cm-1": 146, "symmetry": "Bg", "relative_intensity": null, "raman_active": true, "kinetic_energy": "O 96%", "motion": "shifts H₂O groups"}, {"frequency_cm-1": 155, "symmetry": "Au (∥ b)", "relative_intensity": 0, "raman_active": false, "kinetic_energy": "O 89%", "motion": "shifts H₂O groups"}, {"frequency_cm-1": 158, "symmetry": "Bu (⊥ b)", "relative_intensity": 1, "raman_active": false, "kinetic_energy": "O 83%", "motion": "shifts H₂O groups"}, {"frequency_cm-1": 162, "symmetry": "Ag", "relative_intensity": null, "raman_active": true, "kinetic_energy": "O 94%", "motion": "shifts H₂O groups"}, {"frequency_cm-1": 170, "symmetry": "Au (∥ b)", "relative_intensity": 0, "raman_active": false, "kinetic_energy": "O 89%", "motion": "shifts H₂O groups"}, {"frequency_cm-1": 182, "symmetry": "Bu (⊥ b)", "relative_intensity": 0, "raman_active": false, "kinetic_energy": "O 84%", "motion": "shifts H₂O groups"}, {"frequency_cm-1": 182, "symmetry": "Bg", "relative_intensity": null, "raman_active": true, "kinetic_energy": "O 88%", "motion": "shifts H₂O groups"}, {"frequency_cm-1": 193, "symmetry": "Bg", "relative_intensity": null, "raman_active": true, "kinetic_energy": "O 96%"}, {"frequency_cm-1": 195, "symmetry": "Ag", "relative_intensity": null, "raman_active": true, "kinetic_energy": "O 94%"}, {"frequency_cm-1": 197, "symmetry": "Ag", "relative_intensity": null, "raman_active": true, "kinetic_energy": "O 90%", "motion": "shifts H₂O groups"}, {"frequency_cm-1": 203, "symmetry": "Bg", "relative_intensity": null, "raman_active": true, "kinetic_energy": "O 93%"}, {"frequency_cm-1": 205, "symmetry": "Au (∥ b)", "relative_intensity": 0, "raman_active": false, "kinetic_energy": "O 87%", "motion": "shifts H₂O groups"}, {"frequency_cm-1": 209, "symmetry": "Ag", "relative_intensity": null, "raman_active": true, "kinetic_energy": "O 94%", "motion": "shifts H₂O groups"}, {"frequency_cm-1": 245, "symmetry": "Au (∥ b)", "relative_intensity": 0, "raman_active": false, "kinetic_energy": "O 93%", "motion": "shifts OH groups"}, {"frequency_cm-1": 253, "symmetry": "Bu (⊥ b)", "relative_intensity": 0, "raman_active": false, "kinetic_energy": "O 94%"}, {"frequency_cm-1": 262, "symmetry": "Au (∥ b)", "relative_intensity": 0, "raman_active": false, "kinetic_energy": "O 97%"}, {"frequency_cm-1": 265, "symmetry": "Bg", "relative_intensity": null, "raman_active": true, "kinetic_energy": "O 93%"}, {"frequency_cm-1": 265, "symmetry": "Bu (⊥ b)", "relative_intensity": 0, "raman_active": false, "kinetic_energy": "O 94%"}, {"frequency_cm-1": 270, "symmetry": "Bu (⊥ b)", "relative_intensity": 0, "raman_active": false, "kinetic_energy": "O 95%"}, {"frequency_cm-1": 277, "symmetry": "Ag", "relative_intensity": null, "raman_active": true, "kinetic_energy": "O 92%", "motion": "shifts OH groups"}, {"frequency_cm-1": 279, "symmetry": "Bg", "relative_intensity": null, "raman_active": true, "kinetic_energy": "O 91%", "motion": "shifts OH groups"}, {"frequency_cm-1": 284, "symmetry": "Au (∥ b)", "relative_intensity": 0, "raman_active": false, "kinetic_energy": "O 91%"}, {"frequency_cm-1": 296, "symmetry": "Ag", "relative_intensity": null, "raman_active": true, "kinetic_energy": "O 92%"}, {"frequency_cm-1": 301, "symmetry": "Au (∥ b)", "relative_intensity": 0, "raman_active": false, "kinetic_energy": "O 79%, Pu 20%"}, {"frequency_cm-1": 305, "symmetry": "Bu (⊥ b)", "relative_intensity": 8, "raman_active": false, "kinetic_energy": "O 91%", "motion": "shifts OH groups"}, {"frequency_cm-1": 315, "symmetry": "Bu (⊥ b)", "relative_intensity": 3, "raman_active": false, "kinetic_energy": "O 75%, Pu 22%"}, {"frequency_cm-1": 325, "symmetry": "Bg", "relative_intensity": null, "raman_active": true, "kinetic_energy": "O 91%", "motion": "shifts OH groups"}, {"frequency_cm-1": 335, "symmetry": "Bu (⊥ b)", "relative_intensity": 0, "raman_active": false, "kinetic_energy": "O 91%"}, {"frequency_cm-1": 335, "symmetry": "Au (∥ b)", "relative_intensity": 0, "raman_active": false, "kinetic_energy": "O 91%"}, {"frequency_cm-1": 341, "symmetry": "Ag", "relative_intensity": null, "raman_active": true, "kinetic_energy": "O 93%", "motion": "shifts OH groups"}, {"frequency_cm-1": 345, "symmetry": "Bu (⊥ b)", "relative_intensity": 2, "raman_active": false, "kinetic_energy": "O 91%"}, {"frequency_cm-1": 349, "symmetry": "Au (∥ b)", "relative_intensity": 0, "raman_active": false, "kinetic_energy": "O 92%"}, {"frequency_cm-1": 357, "symmetry": "Bg", "relative_intensity": null, "raman_active": true, "kinetic_energy": "O 99%"}, {"frequency_cm-1": 358, "symmetry": "Au (∥ b)", "relative_intensity": 2, "raman_active": false, "kinetic_energy": "O 90%"}, {"frequency_cm-1": 360, "symmetry": "Ag", "relative_intensity": null, "raman_active": true, "kinetic_energy": "O 97%"}, {"frequency_cm-1": 499, "symmetry": "Ag", "relative_intensity": null, "raman_active": true, "kinetic_energy": "O 88%", "motion": "stretches Pu–O"}, {"frequency_cm-1": 509, "symmetry": "Bg", "relative_intensity": null, "raman_active": true, "kinetic_energy": "O 79%, H 20%", "motion": "stretches Pu–O"}, {"frequency_cm-1": 564, "symmetry": "Bg", "relative_intensity": null, "raman_active": true, "kinetic_energy": "H 93%", "motion": "turns OH groups"}, {"frequency_cm-1": 565, "symmetry": "Bu (⊥ b)", "relative_intensity": 2, "raman_active": false, "kinetic_energy": "H 94%", "motion": "turns H₂O groups"}, {"frequency_cm-1": 593, "symmetry": "Bg", "relative_intensity": null, "raman_active": true, "kinetic_energy": "H 85%, O 15%", "motion": "turns H₂O groups"}, {"frequency_cm-1": 594, "symmetry": "Bu (⊥ b)", "relative_intensity": 4, "raman_active": false, "kinetic_energy": "H 94%", "motion": "turns OH groups"}, {"frequency_cm-1": 598, "symmetry": "Au (∥ b)", "relative_intensity": 0, "raman_active": false, "kinetic_energy": "H 78%, O 19%"}, {"frequency_cm-1": 612, "symmetry": "Ag", "relative_intensity": null, "raman_active": true, "kinetic_energy": "H 91%", "motion": "turns OH groups"}, {"frequency_cm-1": 637, "symmetry": "Bu (⊥ b)", "relative_intensity": 21, "raman_active": false, "kinetic_energy": "H 50%, O 43%"}, {"frequency_cm-1": 657, "symmetry": "Au (∥ b)", "relative_intensity": 6, "raman_active": false, "kinetic_energy": "H 78%, O 19%"}, {"frequency_cm-1": 664, "symmetry": "Ag", "relative_intensity": null, "raman_active": true, "kinetic_energy": "H 84%, O 16%", "motion": "turns H₂O groups"}, {"frequency_cm-1": 687, "symmetry": "Au (∥ b)", "relative_intensity": 3, "raman_active": false, "kinetic_energy": "H 70%, O 27%"}, {"frequency_cm-1": 694, "symmetry": "Bg", "relative_intensity": null, "raman_active": true, "kinetic_energy": "H 89%", "motion": "turns H₂O groups"}, {"frequency_cm-1": 699, "symmetry": "Ag", "relative_intensity": null, "raman_active": true, "kinetic_energy": "H 94%", "motion": "turns H₂O groups"}, {"frequency_cm-1": 715, "symmetry": "Bu (⊥ b)", "relative_intensity": 10, "raman_active": false, "kinetic_energy": "O 58%, H 34%", "motion": "stretches Pu–O"}, {"frequency_cm-1": 723, "symmetry": "Au (∥ b)", "relative_intensity": 17, "raman_active": false, "kinetic_energy": "O 61%, H 30%", "motion": "stretches Pu–O"}, {"frequency_cm-1": 733, "symmetry": "Bg", "relative_intensity": null, "raman_active": true, "kinetic_energy": "O 91%", "motion": "stretches Pu–O"}, {"frequency_cm-1": 736, "symmetry": "Ag", "relative_intensity": null, "raman_active": true, "kinetic_energy": "O 92%", "motion": "stretches Pu–O"}, {"frequency_cm-1": 740, "symmetry": "Bu (⊥ b)", "relative_intensity": 12, "raman_active": false, "kinetic_energy": "O 64%, H 27%", "motion": "stretches Pu–O"}, {"frequency_cm-1": 745, "symmetry": "Bg", "relative_intensity": null, "raman_active": true, "kinetic_energy": "H 88%", "motion": "turns OH groups"}, {"frequency_cm-1": 746, "symmetry": "Au (∥ b)", "relative_intensity": 0, "raman_active": false, "kinetic_energy": "O 59%, H 33%", "motion": "stretches Pu–O"}, {"frequency_cm-1": 764, "symmetry": "Ag", "relative_intensity": null, "raman_active": true, "kinetic_energy": "H 92%", "motion": "turns OH groups"}, {"frequency_cm-1": 782, "symmetry": "Au (∥ b)", "relative_intensity": 0, "raman_active": false, "kinetic_energy": "H 93%", "motion": "turns OH groups"}, {"frequency_cm-1": 792, "symmetry": "Bu (⊥ b)", "relative_intensity": 2, "raman_active": false, "kinetic_energy": "H 82%, O 15%", "motion": "turns OH groups"}, {"frequency_cm-1": 898, "symmetry": "Bu (⊥ b)", "relative_intensity": 3, "raman_active": false, "kinetic_energy": "H 97%", "motion": "turns H₂O groups"}, {"frequency_cm-1": 905, "symmetry": "Au (∥ b)", "relative_intensity": 0, "raman_active": false, "kinetic_energy": "H 99%", "motion": "turns H₂O groups"}, {"frequency_cm-1": 918, "symmetry": "Bg", "relative_intensity": null, "raman_active": true, "kinetic_energy": "H 97%", "motion": "turns H₂O groups"}, {"frequency_cm-1": 922, "symmetry": "Bu (⊥ b)", "relative_intensity": 0, "raman_active": false, "kinetic_energy": "H 97%", "motion": "turns H₂O groups"}, {"frequency_cm-1": 929, "symmetry": "Ag", "relative_intensity": null, "raman_active": true, "kinetic_energy": "H 98%", "motion": "turns H₂O groups"}, {"frequency_cm-1": 950, "symmetry": "Bg", "relative_intensity": null, "raman_active": true, "kinetic_energy": "H 97%", "motion": "turns H₂O groups"}, {"frequency_cm-1": 958, "symmetry": "Au (∥ b)", "relative_intensity": 2, "raman_active": false, "kinetic_energy": "H 96%", "motion": "turns H₂O groups"}, {"frequency_cm-1": 988, "symmetry": "Ag", "relative_intensity": null, "raman_active": true, "kinetic_energy": "H 96%", "motion": "turns H₂O groups"}, {"frequency_cm-1": 994, "symmetry": "Bu (⊥ b)", "relative_intensity": 7, "raman_active": false, "kinetic_energy": "H 94%", "motion": "turns H₂O groups"}, {"frequency_cm-1": 1013, "symmetry": "Bg", "relative_intensity": null, "raman_active": true, "kinetic_energy": "H 94%", "motion": "turns H₂O groups"}, {"frequency_cm-1": 1602, "symmetry": "Bu (⊥ b)", "relative_intensity": 0, "raman_active": false, "kinetic_energy": "H 95%", "motion": "bends H₂O groups"}, {"frequency_cm-1": 1602, "symmetry": "Bg", "relative_intensity": null, "raman_active": true, "kinetic_energy": "H 95%", "motion": "bends H₂O groups"}, {"frequency_cm-1": 1644, "symmetry": "Au (∥ b)", "relative_intensity": 0, "raman_active": false, "kinetic_energy": "H 95%", "motion": "bends H₂O groups"}, {"frequency_cm-1": 1646, "symmetry": "Ag", "relative_intensity": null, "raman_active": true, "kinetic_energy": "H 95%", "motion": "bends H₂O groups"}, {"frequency_cm-1": 1738, "symmetry": "Au (∥ b)", "relative_intensity": 0, "raman_active": false, "kinetic_energy": "H 95%", "motion": "bends H₂O groups"}, {"frequency_cm-1": 1744, "symmetry": "Ag", "relative_intensity": null, "raman_active": true, "kinetic_energy": "H 95%", "motion": "bends H₂O groups"}, {"frequency_cm-1": 2987, "symmetry": "Bu (⊥ b)", "relative_intensity": 29, "raman_active": false, "kinetic_energy": "H 91%", "motion": "stretches O–H antisymmetrically"}, {"frequency_cm-1": 2991, "symmetry": "Bg", "relative_intensity": null, "raman_active": true, "kinetic_energy": "H 91%", "motion": "stretches O–H antisymmetrically"}, {"frequency_cm-1": 3025, "symmetry": "Ag", "relative_intensity": null, "raman_active": true, "kinetic_energy": "H 95%", "motion": "stretches O–H symmetrically"}, {"frequency_cm-1": 3030, "symmetry": "Au (∥ b)", "relative_intensity": 58, "raman_active": false, "kinetic_energy": "H 95%", "motion": "stretches O–H"}, {"frequency_cm-1": 3104, "symmetry": "Ag", "relative_intensity": null, "raman_active": true, "kinetic_energy": "H 94%", "motion": "stretches O–H"}, {"frequency_cm-1": 3105, "symmetry": "Bu (⊥ b)", "relative_intensity": 100, "raman_active": false, "kinetic_energy": "H 93%", "motion": "stretches O–H"}, {"frequency_cm-1": 3118, "symmetry": "Au (∥ b)", "relative_intensity": 0, "raman_active": false, "kinetic_energy": "H 95%", "motion": "stretches O–H"}, {"frequency_cm-1": 3123, "symmetry": "Bg", "relative_intensity": null, "raman_active": true, "kinetic_energy": "H 93%", "motion": "stretches O–H"}, {"frequency_cm-1": 3596, "symmetry": "Au (∥ b)", "relative_intensity": 0, "raman_active": false, "kinetic_energy": "H 94%", "motion": "stretches O–H"}, {"frequency_cm-1": 3599, "symmetry": "Ag", "relative_intensity": null, "raman_active": true, "kinetic_energy": "H 94%", "motion": "stretches O–H"}, {"frequency_cm-1": 3600, "symmetry": "Bu (⊥ b)", "relative_intensity": 40, "raman_active": false, "kinetic_energy": "H 94%", "motion": "stretches O–H"}, {"frequency_cm-1": 3609, "symmetry": "Bg", "relative_intensity": null, "raman_active": true, "kinetic_energy": "H 94%", "motion": "stretches O–H"}, {"frequency_cm-1": 3702, "symmetry": "Bu (⊥ b)", "relative_intensity": 8, "raman_active": false, "kinetic_energy": "H 94%", "motion": "stretches O–H"}, {"frequency_cm-1": 3704, "symmetry": "Bg", "relative_intensity": null, "raman_active": true, "kinetic_energy": "H 94%", "motion": "stretches O–H"}, {"frequency_cm-1": 3713, "symmetry": "Ag", "relative_intensity": null, "raman_active": true, "kinetic_energy": "H 94%", "motion": "stretches O–H"}, {"frequency_cm-1": 3715, "symmetry": "Au (∥ b)", "relative_intensity": 4, "raman_active": false, "kinetic_energy": "H 94%", "motion": "stretches O–H"}]}, "ground_state": {"method": "r²SCAN", "program": "dft", "energy_above_hull_meV_per_atom": 0, "magnetic_order": "ferromagnetic", "kind_of_order_is_decided_in_this_method": false}, "notes_on_the_results": {"notes": ["The Born charges, as means over directions and each element's atoms, are 1.41 for Cs, 4.10 for Pu, −1.41 for O and 0.55 for H. A line's dipole needn't follow from the mean Born charges, since their principal values run from 2.87 to 4.86 for Pu, from −2.94 to −0.71 for O and from 0.21 to 1.52 for H.", "The remaining notes are on the crystal's structure and ground state.", "The ground state's moments on plutonium are the spins alone, without the orbital moments that spin–orbit coupling brings. The real moments on plutonium, and their order, may be quite different, or they may vanish.", "The magnetic order is undecided, since the lowest states are too close to rank with confidence."]}, "run_times": {"this_property": ["r²SCAN finite-difference Γ-point phonons with their ground state (42 atoms, 30 k-points, spin-polarised): 31 min on 16 vCPUs (AMD EPYC).", "r²SCAN single point with Berry-phase polarisation, 64 runs (42 atoms, 4×4×4 k-mesh, spin-polarised): 2.6 to 10 min each on 16 vCPUs, summing to 4.3 h.", "HSE06 single point (42 atoms, 8 k-points, spin-polarised): 6.4 min on 16 vCPUs (AMD EPYC).", "HSE06 DFPT permittivity and Born charges with their ground state (42 atoms, 8 k-points, spin-polarised): 27 min on 32 vCPUs (Intel Xeon).", "Together these used 93 vCPU-hours."]}}